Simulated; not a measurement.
{"formula": "Ag2InGaS4", "space_group": "I-4", "property": "point defect", "of": {"defect": "interstitial H"}, "method": {"name": "r²SCAN supercell at one k-point, searched from several starting structures in PBEsol, corrected for its size, and set against HSE06's band edges", "program": "VASP 6.6.1, with our DFT code for the band edges and the permittivity, and pydefect 0.10.1 for the correction", "known_error": "Hydrogen's levels were 0.07 eV from measured ones on average in eight semiconductors; formation energies were 0.5 eV off for Schottky and Frenkel pairs, nearly all in halides, and a like calculation of neutral oxygen vacancies was 0.8 eV off."}, "notes": ["Charges from +1 to −1 were calculated, in a supercell of 48 atoms whose images lie 10.7 Å apart. There, at one mean-value k-point, away from Γ, VASP relaxed eleven defect structures with PBEsol, and then, with r²SCAN, the best at each charge that the defect held. A relaxation stops, often at its first step in the second functional, once it is predicted to gain under 4 meV more in the first or 8 meV in the second, and that gain is counted. One that runs out of steps may have up to 50 meV left. The size correction (after Kumagai and Oba) uses a static permittivity of 9.3 to 9.5 by axis.", "H₂ is taken as no richer than at 1000 K and 1 bar, and all else is at 0 K. Steam and hydrogen's other gaseous compounds are counted only as solids at 0 K, so in a crystal that hydrogen reduces easily the true formation energy is higher.", "Only its likeliest places were calculated, so a lower one may have been missed. Only the nearest neighbours are listed, so longer bonds may be left out.", "The remaining notes are on the crystal's structure and ground state.", "r²SCAN puts Cu's and Ag's filled d levels too high, so such a compound's gap is typically 0.6 to 1.1 eV too narrow, and can close."], "structure": {"cell": {"a": 5.823, "c": 10.873}, "sites": [["Ag", "2a", 0, 0, 0], ["Ag", "2c", 0, 0.5, 0.25], ["In", "2b", 0, 0, 0.5], ["Ga", "2d", 0, 0.5, 0.75], ["S", "8g", 0.2244, 0.2653, 0.6316]], "relaxed_in": "r²SCAN", "starting_structure": "a calculated one from the Materials Project"}, "values": {"host_band_gap_eV": 1.83, "stable_charges": [1, -1], "transition_levels": [{"charges": "+1/-1", "above_valence_band_eV": 1.69, "below_conduction_band_eV": 0.14}], "formation_energy_with_fermi_level_at_valence_band_top_eV": {"+1": 0.28, "-1": 3.67}, "formation_energy_with_fermi_level_in_mid_gap_eV": 1.2, "growth_for_these_energies": {"favours_the_defect": "most", "chemical_potentials_from_elements_at_0_K_eV": {"H": -0.71}, "in_equilibrium_with": ["H₂ gas at 1000 K and 1 bar"]}}, "ground_state": {"method": "r²SCAN", "program": "our DFT code", "energy_above_hull_meV_per_atom": 0, "magnetic_order": "none"}, "notes_on_the_results": {"notes": ["Aligned by the mean electrostatic potential, HSE06's valence-band top lies 0.48 eV below r²SCAN's, and its conduction-band bottom 0.20 eV above r²SCAN's, whose gap is 1.15 eV with the supercell's settings. Unless it is said below, a deep level stays put while those edges move, so its depth changes by that edge's shift.", "The level (+1/−1) takes more than one electron at once (negative U), and there the charge 0 lies 0.11 eV higher by a hydrogen-like estimate.", "At a charge of +1, it has 1 S at 1.37 Å, and one Ag atom has moved 0.7 Å away from it. At a charge of −1, it has 1 In at 1.85 Å and 1 Ag at 2.08 Å."]}, "run_times": {"this_property": ["Our DFT code, r²SCAN single point (8 atoms, 4×4×4 k-mesh): 6 s on 4 vCPUs (AMD EPYC).", "Our DFT code, HSE06 single point (8 atoms, 75 k-points): 30 s on 16 vCPUs (AMD EPYC).", "Our DFT code, r²SCAN single point with band energies (8 atoms, 5×5×5 k-mesh, bands at 4 k-points): 7 s on 4 vCPUs (AMD EPYC).", "Our DFT code, r²SCAN DFPT Γ-point phonons, permittivity and Born charges with their ground state (8 atoms, 128 k-points, 9×9×9 k-mesh for the density and further k-points of its own for the field's response): 80 s on 16 vCPUs (AMD EPYC).", "pydefect, finite-size charge corrections, 14 runs: 2 to 3 s each on 4 vCPUs (AMD EPYC), summing to 40 s.", "Its runs, timed or not, include those on the perfect crystal, and any on an element, but not those behind its hull of competing phases."]}}